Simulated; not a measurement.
{"material": "amorphous Ge₁₆Se₅₇S₂₇", "nominal_atomic_percent": {"Ge": 16.0, "S": 27.0, "Se": 57.0}, "how_its_cells_were_made": "A learned potential (a NEP) cooled 6 melts of about 100 atoms (starting temperature 1200 K) at 0.7 K/ps, under 0.3 GPa, and another, PET-MAD, annealed them. VASP, in r²SCAN+rVV10 without spin, then relaxed each glass's atoms and volume at 0 K. The melts were cooled under a load, which was chosen to bring six trial glasses near their measured densities. So fast a quench leaves more disorder than a real glass has, and the composition may really crystallise or unmix.", "cell": "Number 6 of 6. One cell's values scatter about the glass's.", "atoms_in_the_cell": {"Ge": 16, "S": 27, "Se": 57}, "structure": {"method": "A learned potential's quench, last relaxed in r²SCAN+rVV10 by our DFT code.", "cubic_cell_side_angstrom": 14.456, "positions_angstrom": {"Ge": [[1.15, 7.79, 4.48], [2.47, 14.21, 12.15], [5.06, 11.69, 12.33], [13.42, 2.5, 7.8], [4.47, 8.39, 14.01], [11.08, 5.32, 13.14], [13.69, 10.34, 3.85], [13.35, 4.13, 10.88], [12.09, 0.54, 5.97], [11.2, 10.78, 1.75], [8.11, 13.32, 7.28], [1.88, 11.24, 10.74], [10.53, 3.13, 3.85], [6.86, 3.84, 4.05], [10.23, 8.45, 13.48], [5.21, 6.51, 7.74]], "S": [[13.65, 7.58, 5.59], [3.69, 1.24, 8.18], [6.42, 2.63, 2.17], [3.54, 12.82, 13.56], [4.59, 12.08, 5.96], [12.14, 7.31, 13.26], [11.87, 4.93, 4.09], [2.81, 6.52, 5.31], [5.11, 14.41, 8.58], [8.21, 1.65, 1.92], [3.19, 8.2, 12.2], [11.08, 0.98, 12.12], [14.24, 0.8, 6.61], [10.19, 12.98, 8.12], [3.19, 9.28, 1.19], [13.97, 2.2, 9.93], [0.85, 10.91, 12.71], [8.89, 5.52, 13.62], [8.15, 13.63, 5.05], [1.7, 13.41, 10.22], [1.41, 8.29, 0.98], [3.2, 2.33, 10.03], [4.0, 1.34, 11.58], [12.71, 9.19, 2.21], [1.42, 9.92, 3.93], [10.28, 10.57, 14.17], [2.71, 13.28, 2.51]], "Se": [[11.38, 12.73, 6.28], [7.96, 2.4, 12.35], [1.79, 6.58, 12.86], [10.6, 9.27, 9.83], [2.43, 9.86, 7.54], [7.89, 11.61, 10.34], [7.98, 8.74, 6.84], [9.91, 10.43, 3.74], [12.98, 9.66, 6.01], [4.96, 3.68, 5.47], [5.83, 8.15, 6.13], [0.25, 0.81, 0.84], [12.31, 12.44, 11.11], [11.02, 13.39, 12.92], [5.89, 6.98, 10.0], [1.3, 6.57, 2.39], [7.2, 0.88, 8.2], [13.83, 4.07, 4.63], [9.07, 8.46, 11.4], [8.93, 7.23, 0.57], [9.3, 1.08, 10.81], [12.31, 3.69, 14.36], [10.25, 6.09, 7.76], [7.94, 11.69, 4.0], [5.21, 6.19, 0.13], [6.15, 10.04, 13.69], [4.7, 10.84, 4.12], [7.22, 6.09, 3.34], [14.14, 4.59, 6.92], [0.01, 5.94, 9.82], [5.03, 6.29, 2.47], [13.31, 10.48, 11.83], [1.0, 2.9, 1.59], [11.66, 1.08, 3.71], [3.18, 2.34, 2.34], [8.7, 3.12, 5.37], [6.77, 11.58, 8.26], [2.52, 12.11, 6.64], [14.27, 4.15, 13.09], [6.45, 3.41, 10.97], [11.79, 7.5, 8.84], [4.18, 10.69, 10.38], [2.01, 5.27, 10.91], [12.41, 12.8, 1.46], [6.81, 13.18, 11.71], [0.66, 10.08, 9.04], [2.8, 6.42, 7.55], [11.09, 2.09, 7.45], [0.37, 0.5, 12.98], [4.75, 12.48, 2.44], [13.45, 12.69, 3.61], [9.57, 7.29, 5.88], [11.0, 4.41, 10.94], [9.7, 3.26, 1.62], [6.13, 4.31, 7.44], [7.57, 5.35, 10.03], [2.77, 0.59, 3.84]]}}, "density": {"method": "The volume that VASP's r²SCAN+rVV10 gave after the learned potential's quench.", "known_error": "It was about 4% under the measured density in 32 chalcogenide glasses and films.", "g_per_cm3": 3.59}, "thermal_conductivity": {"method": "Calculated by the harmonic theory of Allen and Feldman, in r²SCAN+rVV10 without spin, by our plane-wave PAW DFT code. That relaxed the cell's atoms again at its volume, to 0.003 eV/Å, and found its force constants by perturbation theory, at 300 eV and Γ. They were interpolated to 4×4×4 wavevectors, with the long-ranged forces of the Born charges. A mode's diffusivity sums its couplings to the others by the heat flux, and we gave that sum's delta function a Gaussian's standard deviation of 0.45 meV, which is four spacings of the lower half of the modes. The modes have Bose–Einstein statistics, and the structure is frozen at every temperature. Anharmonicity, the long free paths of sound waves, any electrons' heat and a film's interfaces are left out.", "known_error": "It usually reads low, and it failed its check on changes. For about 35 chalcogenide glasses and films at room temperature, it gave a median of about 0.75 of the measured value, and 0.6 to 1.15 for eight in ten. Most bulk selenides read about 0.7, as did Ge₂Sb₂Te₅, the best-measured film, while one laboratory's films and two Te-rich glasses mostly read high. It followed the changes among bulk Ge–Ga–Se glasses, but among like tellurides it did worse than assuming none. Other temperatures are unchecked, and many such glasses soften or crystallise below 600 K.", "cautions": ["Some of these results are doubtful; see the notes after them."], "at_300_k_w_per_m_k": 0.128, "along_x_y_and_z_at_300_k_w_per_m_k": [0.136, 0.117, 0.131], "by_temperature_w_per_m_k": {"100 K": 0.116, "150 K": 0.123, "200 K": 0.126, "250 K": 0.127, "300 K": 0.128, "400 K": 0.129, "500 K": 0.129, "600 K": 0.13}, "notes_on_the_results": {"cautions": ["In this cell, some interpolated modes away from Γ are imaginary, and are left out."]}}, "dielectric_response": {"method": "Perturbation theory in r²SCAN+rVV10 by our DFT code, on one shifted k-point, with the ions' part from the harmonic modes at Γ. One soft mode can dominate that part in a cell.", "known_error": "These weren't checked against measurements, and defect levels in a quenched cell's gap can inflate them. In 99 chalcogenide cells the electronic constant was a median 6% above that of a method in VASP, and the static one 9%.", "electronic_dielectric_constant": 5.84, "static_dielectric_constant": 7.31, "mean_born_charges_e": {"Ge": 2.43, "S": -0.77, "Se": -0.32}}, "run_times": ["r²SCAN+rVV10 relaxation, perturbation theory with a field and Allen–Feldman sums in our DFT code (100 atoms): 976 s on 16 vCPUs (AMD EPYC)."]}